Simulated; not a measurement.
{"series": "added X (3.9 per nm², or 1/4 for each (1×1) cell of the unreconstructed face), on Ir(111), with a quarter layer of O in fcc hollows (2×2)", "what_changes": "the halogen X", "about": "These values are gathered from the members' own records, and the series may have further members that aren't given here. A pair of members is compared in the methods that have both. The methods disagree on it if two put it in opposite orders, each by more than any stated margin, and it's otherwise too close to tell if one is within that margin. Signs are counted likewise. A percentage is null where the mean size is within the margin. Agreement between methods doesn't show that they're right.", "quantities": [{"quantity": "the mean energy of 1/2 X₂(g) → X(surface), in eV", "methods_and_checks": ["r²SCAN+rVV10, on the lowest structures that a search on learned potentials and DFT's relaxations found. A mean or a change counts from the starting surface. RPBE and rev-vdW-DF2 are single points on the r²SCAN+rVV10 structures and lattice, and of those only rev-vdW-DF2 has dispersion. The cell keeps the untreated lattice, so a modified layer can be strained. Energies have no zero-point, thermal or spin–orbit terms, and none is a barrier. Against measurements, r²SCAN+rVV10 overbound atoms on metals by a mean 12% of their bonds (28% for halogens), where RPBE erred by 5%, and its shifts of levels were off by 38%. Both missed our marks."], "members": [{"member": "F", "note": "The added atoms lie on the surface, and break none of its back bonds.", "r²SCAN+rVV10": -2.71, "RPBE": -2.18, "rev-vdW-DF2": -2.5}, {"member": "Cl", "note": "The added atoms lie on the surface, and break none of its back bonds.", "r²SCAN+rVV10": -1.73, "RPBE": -1.03, "rev-vdW-DF2": -1.51}], "agreement": {"margin": 0.03, "all methods": {"on_each_member's_sign": {"agree": 2, "disagree": 0}, "on_each_pair's_order": {"agree": 1, "disagree": 0}}, "RPBE against r²SCAN+rVV10": {"on_each_member's_sign": {"agree": 2, "disagree": 0}, "on_each_pair's_order": {"agree": 1, "disagree": 0}, "mean_difference": 0.615, "mean_absolute_difference_as_percent_of_the_mean_size": 27.7, "mean_absolute_difference_in_changes_between_members_as_percent_of_their_mean_size": 17.3}, "rev-vdW-DF2 against r²SCAN+rVV10": {"on_each_member's_sign": {"agree": 2, "disagree": 0}, "on_each_pair's_order": {"agree": 1, "disagree": 0}, "mean_difference": 0.215, "mean_absolute_difference_as_percent_of_the_mean_size": 9.7, "mean_absolute_difference_in_changes_between_members_as_percent_of_their_mean_size": 1.0}}}, {"quantity": "the change of the work function, in eV", "methods_and_checks": ["r²SCAN+rVV10, on the lowest structures that a search on learned potentials and DFT's relaxations found. A mean or a change counts from the starting surface. RPBE and rev-vdW-DF2 are single points on the r²SCAN+rVV10 structures and lattice, and of those only rev-vdW-DF2 has dispersion. The cell keeps the untreated lattice, so a modified layer can be strained. Energies have no zero-point, thermal or spin–orbit terms, and none is a barrier. Against measurements, r²SCAN+rVV10 overbound atoms on metals by a mean 12% of their bonds (28% for halogens), where RPBE erred by 5%, and its shifts of levels were off by 38%. Both missed our marks."], "members": [{"member": "F", "r²SCAN+rVV10": 1.39, "RPBE": 1.31, "rev-vdW-DF2": 1.29}, {"member": "Cl", "r²SCAN+rVV10": 0.88, "RPBE": 0.86, "rev-vdW-DF2": 0.74}], "agreement": {"margin": 0.03, "all methods": {"on_each_member's_sign": {"agree": 2, "disagree": 0}, "on_each_pair's_order": {"agree": 1, "disagree": 0}}, "RPBE against r²SCAN+rVV10": {"on_each_member's_sign": {"agree": 2, "disagree": 0}, "on_each_pair's_order": {"agree": 1, "disagree": 0}, "mean_difference": -0.05, "mean_absolute_difference_as_percent_of_the_mean_size": 4.4, "mean_absolute_difference_in_changes_between_members_as_percent_of_their_mean_size": 11.8}, "rev-vdW-DF2 against r²SCAN+rVV10": {"on_each_member's_sign": {"agree": 2, "disagree": 0}, "on_each_pair's_order": {"agree": 1, "disagree": 0}, "mean_difference": -0.12, "mean_absolute_difference_as_percent_of_the_mean_size": 10.6, "mean_absolute_difference_in_changes_between_members_as_percent_of_their_mean_size": 7.8}}}, {"quantity": "the energy to take off IrX(g), in eV", "methods_and_checks": ["r²SCAN+rVV10. Each value is one local removal from the lowest structure that a search found, with ligands from within 5 Å. What stays behind was only relaxed, so a value is an upper bound, and can jump by several eV between members with the atom that was within reach and how well its hole heals. All the methods share those structures, so their agreement doesn't make such a jump a trend in etching. None has been checked against a measurement. RPBE and rev-vdW-DF2 are single points on the r²SCAN+rVV10 structures and lattice, and of those only rev-vdW-DF2 has dispersion. The cell keeps the untreated lattice, so a modified layer can be strained. Energies have no zero-point, thermal or spin–orbit terms, and none is a barrier."], "members": [{"member": "F", "note": "Bonds cut: 9 Ir–Ir. It had 1 of its 1 ligand already.", "r²SCAN+rVV10": 7.98, "RPBE": 6.3, "rev-vdW-DF2": 7.8}, {"member": "Cl", "note": "Bonds cut: 9 Ir–Ir. It had 1 of its 1 ligand already.", "r²SCAN+rVV10": 7.87, "RPBE": 5.96, "rev-vdW-DF2": 7.66}], "agreement": {"margin": 0.03, "all methods": {"on_each_member's_sign": {"agree": 2, "disagree": 0}, "on_each_pair's_order": {"agree": 1, "disagree": 0}}, "RPBE against r²SCAN+rVV10": {"on_each_member's_sign": {"agree": 2, "disagree": 0}, "on_each_pair's_order": {"agree": 1, "disagree": 0}, "mean_difference": -1.8, "mean_absolute_difference_as_percent_of_the_mean_size": 22.6, "mean_absolute_difference_in_changes_between_members_as_percent_of_their_mean_size": 209.1}, "rev-vdW-DF2 against r²SCAN+rVV10": {"on_each_member's_sign": {"agree": 2, "disagree": 0}, "on_each_pair's_order": {"agree": 1, "disagree": 0}, "mean_difference": -0.195, "mean_absolute_difference_as_percent_of_the_mean_size": 2.5, "mean_absolute_difference_in_changes_between_members_as_percent_of_their_mean_size": 27.3}}}]}